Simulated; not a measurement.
{"material": "amorphous SiO₂/largely crystalline HfO₂ with an oxide layer of 50% B and 50% Dy", "family": "dipole layers between amorphous silica and largely crystalline hafnia", "design": {"dopant": "B", "codopant": "Dy", "share": 50}, "added_cations_1e14_per_cm2": {"B": 3.63, "Dy": 3.63}, "method": "Learned potentials made this structure. NEP89 quenched the two films, and PET-MAD relaxed them, and then, with every mass set to 25 u, melted the middle of the stack at 5000 K, held it at 3200 K for 4.5 ps, cooled it to 1400 K in 9 ps and then to 100 K, and relaxed it. r²SCAN in our DFT code at 500 eV (PAW, Γ point, dipole correction) then relaxed it for up to 12 steps, towards 0.12 eV/Å. Atoms tagged 0 stayed where the potentials put them, and those tagged 2 moved as one body. The undoped stacks' and crystalline oxides' values were calculated beforehand in our DFT code, with the same PAW files. A threshold shift is the vacuum step of a blank, which is the same stack with a layer of HfO₂, less this stack's. The learned potential is poor for open 4f shells, so it melted Y in place of Dy, and only the DFT relaxation tells the two apart. There Dy is trivalent, with its 4f electrons held in the core, so their levels are left out of the gap.", "check_against_measurements": "This method missed its check: for six elements, differences between mean shifts were 0.32 V off, where 0.25 was allowed and predicting no change gives 0.44. That supports a large change's direction, and not its size. The other quantities are unchecked. No measured shift was compared for B. Measured with Dy alone, in other stacks: about −0.25 V from a 1 nm cap, of which an unknown share reached the interface (Van Elshocht et al., Journal of Vacuum Science and Technology B 27, 209, 2009).", "limits": "There is no silicon channel, gate metal or fixed charge, and the layer was put at the interface by hand. The potentials have no explicit long-range electrostatics. PET-MAD's energies favour large dipoles more than r²SCAN's do, so it probably exaggerates differences between layers. The slab's free faces can set its gap. The melt's height is fixed by an assumed volume for each oxide, which the added thickness mostly repeats.", "note": "This is one small glass. Its step scatters from glass to glass by 0.6 to 1.2 V, depending on the layer, so only the mean of many is a prediction. A state's shares are as our DFT code divides it among the atoms, and another division would give other shares.", "caution": "Some of these results are doubtful; see the notes after them.", "zero_of_the_shifts": "The blank only adds HfO₂ to HfO₂, which should shift nothing, yet its vacuum step lies 0.26 ± 0.05 V from that of the stack with no layer, for an unknown cause. So the zero of these shifts is unsure by about that much, and those from the blank were mostly more negative than the measured ones.", "threshold_shift_of_all_cells_V": {"mean": -0.361, "standard_error": 0.077, "cells": 128, "mean_from_the_stack_with_no_layer": -0.097}, "r2SCAN": {"vacuum_step_hafnia_less_silica_eV": 0.82, "slab_gap_eV": 3.126, "highest_filled_state_shares": {"O": 0.94, "Si": 0.0, "Hf": 0.05, "B": 0.0, "Dy": 0.0}, "lowest_empty_state_shares": {"O": 0.69, "Si": 0.31, "Hf": 0.0, "B": 0.0, "Dy": 0.0}, "threshold_shift_V": -1.789, "largest_force_left_eV_per_angstrom": 0.119, "dopants": {"B": {"effective_coordination_number": 2.74, "oxygen_bond_angstrom": 1.35, "share_of_its_oxygens_on_Si": 0.18, "share_of_its_oxygens_on_Hf": 0.64}, "Dy": {"effective_coordination_number": 5.52, "oxygen_bond_angstrom": 2.261, "share_of_its_oxygens_on_Si": 0.5, "share_of_its_oxygens_on_Hf": 0.44}}, "Si_O_Si_bridges": 42, "oxygens_on_one_Si": 11, "O_O_bonds": 0}, "structure_from_the_learned_potentials": {"cell_angstrom": [10.5, 10.5, 29.0], "elements": "O O O Si O O Si O O Si Si Si O O Si Si O Si O Si O Si Si Si O O Si O Si O O O Si Si O O Si O O Si O O Si O O O O O O O O O O Si O Si Si O O Si O O O O O O O O Si O O O O Hf Hf O O O O O O O O Hf Hf O O Hf O O O Hf O O O O Hf Hf O O O O Hf O Hf O O O Hf O Hf Hf O O O O O Hf Hf Hf O O O Hf Hf O O Hf O Hf O O O Hf O Hf O O O O Hf O Hf O B O Dy Dy O B Dy Dy O B O B O O O O O O O O", "tags": "01101111001111000100001000001101110101111011110100001100111001111000101021211221222121121211111111222211122221221211122112212211122222112112221111111111111111111111", "positions_angstrom": [[9.99, 1.163, 5.346], [6.491, 0.549, 11.092], [7.935, 5.023, 13.016], [6.334, 0.602, 7.136], [10.241, 8.018, 9.249], [5.598, 10.012, 13.441], [0.913, 3.796, 11.276], [0.412, 9.021, 11.393], [8.33, 4.993, 7.838], [7.31, 4.896, 9.102], [10.305, 1.625, 9.225], [3.737, 7.987, 9.416], [8.349, 9.285, 10.535], [2.286, 1.446, 14.051], [10.016, 8.405, 7.726], [2.273, 7.023, 6.956], [2.165, 5.665, 6.058], [8.838, 5.245, 11.716], [5.89, 4.426, 8.422], [10.462, 2.546, 6.135], [2.137, 4.033, 8.127], [7.879, 7.685, 5.912], [0.824, 1.608, 14.922], [8.198, 4.75, 6.222], [9.816, 9.944, 7.226], [5.176, 10.099, 6.584], [4.969, 8.501, 6.806], [7.59, 0.715, 6.117], [5.907, 0.898, 12.629], [6.486, 6.1, 9.933], [8.616, 7.689, 7.35], [8.289, 4.455, 10.338], [2.808, 1.645, 12.517], [9.604, 8.259, 10.724], [2.608, 6.528, 8.481], [0.343, 2.744, 10.221], [9.007, 10.452, 5.9], [2.171, 9.316, 15.61], [4.539, 2.621, 15.934], [7.631, 0.165, 10.012], [2.62, 9.08, 9.686], [3.49, 7.952, 6.361], [5.087, 4.093, 16.156], [9.174, 6.846, 11.387], [8.796, 1.277, 9.716], [4.241, 7.268, 10.711], [8.546, 9.016, 5.149], [1.508, 5.703, 16.171], [6.987, 0.029, 8.501], [0.841, 7.789, 7.005], [8.214, 6.169, 5.379], [1.482, 3.083, 5.774], [1.485, 5.083, 10.438], [5.102, 5.839, 10.792], [6.249, 7.796, 6.068], [5.566, 3.624, 7.023], [2.603, 5.021, 9.318], [10.227, 4.464, 12.117], [2.254, 0.404, 11.604], [2.477, 4.132, 6.542], [10.492, 2.224, 7.718], [8.159, 9.702, 17.012], [4.036, 4.859, 9.965], [0.746, 0.31, 9.427], [2.55, 2.249, 20.202], [5.664, 2.043, 7.336], [4.088, 3.887, 6.395], [4.992, 8.235, 8.394], [1.487, 9.949, 10.578], [6.736, 4.058, 5.975], [2.136, 3.058, 12.038], [9.41, 3.754, 5.792], [3.649, 0.464, 21.837], [9.447, 0.289, 19.855], [2.236, 5.721, 22.322], [4.412, 5.484, 15.666], [9.564, 5.654, 15.558], [8.857, 2.222, 23.802], [8.859, 9.218, 23.803], [5.074, 2.339, 19.78], [1.121, 0.472, 22.037], [6.372, 3.973, 22.037], [0.799, 9.222, 23.849], [6.527, 5.777, 18.614], [10.153, 0.471, 23.429], [1.473, 1.955, 16.362], [4.899, 9.544, 15.736], [2.237, 9.221, 22.323], [7.781, 7.384, 18.174], [8.858, 5.723, 23.804], [7.413, 7.384, 15.29], [9.255, 3.896, 19.704], [7.82, 2.063, 19.971], [4.77, 7.863, 14.141], [7.745, 5.811, 20.226], [5.28, 5.401, 12.265], [3.766, 7.563, 19.702], [6.597, 2.344, 18.366], [8.9, 7.466, 21.845], [3.607, 9.219, 23.795], [8.901, 0.467, 21.846], [0.798, 2.222, 23.85], [3.966, 0.438, 19.735], [5.632, 0.487, 18.142], [1.245, 5.695, 18.466], [6.373, 0.474, 22.037], [3.648, 3.968, 21.839], [1.12, 3.971, 22.034], [4.9, 7.471, 23.424], [0.062, 3.943, 18.149], [7.489, 9.222, 22.33], [2.235, 2.222, 22.322], [7.781, 9.368, 19.94], [6.046, 2.222, 23.85], [5.021, 5.729, 19.913], [10.422, 2.124, 19.947], [5.112, 9.172, 19.839], [4.9, 0.47, 23.423], [10.153, 3.971, 23.428], [1.334, 2.292, 18.398], [2.555, 3.959, 18.246], [1.122, 7.47, 22.036], [6.374, 7.473, 22.039], [3.865, 3.982, 19.742], [4.9, 3.971, 23.423], [6.047, 5.721, 23.851], [10.356, 9.096, 19.982], [8.956, 7.724, 16.331], [2.622, 7.208, 18.102], [7.487, 2.222, 22.329], [3.606, 2.219, 23.793], [3.607, 5.722, 23.794], [0.8, 5.72, 23.849], [10.153, 7.47, 23.428], [10.242, 2.614, 14.381], [9.277, 7.435, 19.703], [3.65, 7.467, 21.838], [5.25, 7.477, 17.938], [2.799, 0.725, 18.165], [8.898, 3.97, 21.846], [7.488, 5.722, 22.331], [6.047, 9.224, 23.85], [6.465, 9.128, 18.326], [2.678, 9.25, 20.236], [8.635, 0.52, 17.141], [7.854, 1.609, 16.844], [8.174, 3.204, 14.422], [3.553, 7.522, 16.111], [0.234, 0.095, 14.943], [0.845, 9.397, 15.29], [6.15, 6.091, 14.132], [3.516, 0.752, 16.102], [6.954, 1.847, 13.348], [0.306, 5.643, 15.784], [7.757, 4.113, 18.345], [5.136, 9.143, 14.427], [10.318, 5.673, 20.027], [5.32, 4.137, 17.846], [6.585, 4.266, 15.505], [4.417, 1.615, 12.434], [0.005, 8.324, 15.285], [2.482, 5.727, 20.195], [10.272, 7.08, 17.928], [9.801, 0.687, 17.864]]}, "structure_after_r2SCAN": {"cell_angstrom": [10.5, 10.5, 29.0], "elements": "O O O Si O O Si O O Si Si Si O O Si Si O Si O Si O Si Si Si O O Si O Si O O O Si Si O O Si O O Si O O Si O O O O O O O O O O Si O Si Si O O Si O O O O O O O O Si O O O O Hf Hf O O O O O O O O Hf Hf O O Hf O O O Hf O O O O Hf Hf O O O O Hf O Hf O O O Hf O Hf Hf O O O O O Hf Hf Hf O O O Hf Hf O O Hf O Hf O O O Hf O Hf O O O O Hf O Hf O B O Dy Dy O B Dy Dy O B O B O O O O O O O O", "tags": "01101111001111000100001000001101110101111011110100001100111001111000101021211221222121121211111111222211122221221211122112212211122222112112221111111111111111111111", "positions_angstrom": [[9.99, 1.163, 5.346], [6.557, 0.548, 11.07], [7.976, 5.04, 12.968], [6.334, 0.602, 7.136], [10.278, 8.02, 9.237], [5.6, 10.299, 13.52], [0.937, 3.843, 11.238], [0.467, 9.057, 11.367], [8.33, 4.993, 7.838], [7.31, 4.896, 9.102], [10.323, 1.647, 9.229], [3.743, 7.992, 9.416], [8.406, 9.296, 10.492], [2.478, 1.569, 13.898], [10.016, 8.405, 7.726], [2.273, 7.023, 6.956], [2.165, 5.665, 6.058], [8.879, 5.269, 11.694], [5.89, 4.426, 8.422], [10.462, 2.546, 6.135], [2.137, 4.033, 8.127], [7.879, 7.685, 5.912], [0.995, 1.718, 14.729], [8.198, 4.75, 6.222], [9.816, 9.944, 7.226], [5.176, 10.099, 6.584], [4.969, 8.501, 6.806], [7.59, 0.715, 6.117], [5.993, 1.052, 12.557], [6.483, 6.123, 9.89], [8.616, 7.689, 7.35], [8.308, 4.483, 10.32], [2.938, 1.741, 12.362], [9.658, 8.281, 10.717], [2.608, 6.528, 8.481], [0.337, 2.787, 10.202], [9.007, 10.452, 5.9], [2.436, 9.459, 15.28], [4.709, 2.745, 15.663], [7.675, 0.168, 9.991], [2.635, 9.094, 9.649], [3.49, 7.952, 6.361], [5.205, 4.221, 15.939], [9.213, 6.871, 11.357], [8.814, 1.292, 9.676], [4.236, 7.266, 10.704], [8.546, 9.016, 5.149], [1.703, 5.926, 15.862], [6.987, 0.029, 8.501], [0.841, 7.789, 7.005], [8.214, 6.169, 5.379], [1.482, 3.083, 5.774], [1.468, 5.144, 10.393], [5.106, 5.84, 10.76], [6.249, 7.796, 6.068], [5.566, 3.624, 7.023], [2.604, 5.032, 9.306], [10.275, 4.517, 12.088], [2.352, 0.468, 11.505], [2.477, 4.132, 6.542], [10.492, 2.224, 7.718], [8.212, 9.892, 16.436], [4.042, 4.865, 9.926], [0.77, 0.338, 9.405], [2.756, 2.506, 19.89], [5.664, 2.043, 7.336], [4.088, 3.887, 6.395], [4.992, 8.235, 8.394], [1.534, 9.989, 10.549], [6.736, 4.058, 5.975], [2.233, 3.13, 11.879], [9.41, 3.754, 5.792], [3.864, 0.693, 21.514], [9.597, 0.453, 19.507], [2.451, 5.95, 21.999], [4.5, 5.558, 15.379], [9.756, 5.815, 15.258], [9.072, 2.451, 23.479], [9.074, 9.447, 23.48], [5.286, 2.549, 19.521], [1.336, 0.7, 21.714], [6.587, 4.202, 21.714], [1.014, 9.451, 23.526], [6.698, 5.973, 18.297], [10.368, 0.7, 23.106], [1.647, 2.07, 16.151], [5.222, 9.574, 15.782], [2.452, 9.45, 22.0], [7.896, 7.588, 17.733], [9.073, 5.952, 23.481], [7.668, 7.596, 14.811], [9.45, 4.104, 19.383], [8.013, 2.294, 19.68], [4.971, 8.029, 14.022], [7.922, 6.087, 19.881], [5.293, 5.389, 12.219], [3.951, 7.752, 19.386], [6.765, 2.542, 18.124], [9.115, 7.694, 21.522], [3.822, 9.448, 23.472], [9.116, 0.695, 21.523], [1.013, 2.451, 23.527], [4.218, 0.612, 19.437], [5.812, 0.735, 17.817], [1.385, 5.929, 18.208], [6.588, 0.702, 21.714], [3.862, 4.197, 21.516], [1.334, 4.2, 21.711], [5.115, 7.7, 23.101], [0.251, 4.176, 17.828], [7.704, 9.451, 22.007], [2.45, 2.451, 21.999], [7.99, 9.584, 19.427], [6.261, 2.45, 23.527], [5.22, 5.945, 19.625], [10.602, 2.321, 19.558], [5.32, 9.319, 19.337], [5.115, 0.699, 23.1], [10.368, 4.199, 23.105], [1.579, 2.556, 18.135], [2.748, 4.223, 17.933], [1.337, 7.699, 21.713], [6.589, 7.702, 21.716], [4.064, 4.205, 19.444], [5.115, 4.2, 23.1], [6.262, 5.95, 23.528], [10.554, 9.294, 19.684], [9.133, 7.928, 15.954], [2.718, 7.47, 17.841], [7.702, 2.451, 22.006], [3.82, 2.448, 23.47], [3.822, 5.951, 23.471], [1.015, 5.949, 23.526], [10.368, 7.699, 23.105], [10.399, 2.695, 14.164], [9.392, 7.704, 19.346], [3.864, 7.696, 21.514], [5.352, 7.517, 17.53], [3.021, 0.941, 17.906], [9.113, 4.198, 21.523], [7.703, 5.951, 22.008], [6.262, 9.452, 23.527], [6.505, 9.274, 17.69], [2.925, 9.475, 19.923], [8.696, 0.677, 16.711], [7.977, 1.829, 16.41], [8.294, 3.211, 14.445], [3.611, 7.538, 15.867], [0.443, 0.196, 14.693], [1.098, 9.509, 14.992], [6.29, 6.182, 13.985], [3.743, 0.859, 15.894], [7.072, 2.005, 13.201], [0.495, 5.839, 15.489], [7.933, 4.308, 18.044], [5.346, 9.264, 14.414], [10.478, 5.91, 19.709], [5.449, 4.298, 17.611], [6.74, 4.461, 15.401], [4.534, 1.76, 12.208], [0.287, 8.418, 14.972], [2.674, 5.937, 19.882], [10.399, 7.299, 17.596], [9.795, 0.77, 17.512]]}, "notes_on_the_results": {"known_limit": "Where our DFT code holds a lanthanide's 4f shell in the core, it uses pslibrary's PAW files with an added f projector. That projector was set by agreement with VASP, so a repeat in VASP isn't wholly independent. "}, "run_times": ["melt and quench of 2 cells with the learned potential PET-MAD, 64 runs (164 atoms): 2,063 to 5,415 s each on 4 vCPUs (AMD EPYC, Intel Xeon).", "r²SCAN relaxation in our DFT code, 128 runs (164 atoms): 121 to 945 s each on 16 vCPUs (AMD EPYC, Intel Xeon).", "HSE06 single point in our DFT code, 4 runs (164 atoms): 488 to 1,310 s each on 16 vCPUs (AMD EPYC, Intel Xeon)."]}